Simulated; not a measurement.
{"formula": "TiAl3", "space_group": "I4/mmm", "property": "dilute substitutional solute", "of": {"solute": "Te"}, "method": {"name": "r²SCAN supercell, relaxed in a fixed cell and corrected for its strain", "program": "dft", "known_error": "In pure non-magnetic metals, plain r²SCAN missed 22 measured heats of solution by 0.13 eV on average and up to 0.5, 32 changes of volume by 0.6 Å³ and up to 3.8, with transition metals' the worst, and 18 bindings with a vacancy by 0.07 eV and up to 0.2, and all three heats at saturation were 0.3 to 0.7 eV too high; no compound was checked."}, "notes": ["One atom of Te took the place of one of Al or Ti in a supercell of 64 atoms that repeats every 10.8 Å, and the atoms were relaxed in the fixed cell. Each of three unlike sites was calculated.", "No site between the atoms was calculated. Each relaxation kept its starting symmetry, so a lower form with less would have been missed. Zero-point motion and the entropy of vibrations are left out.", "An element's sites are numbered in the order in which the structure lists them."], "caution": "The crystal's structure or ground state is in some doubt; see the notes after the results.", "values": {"replaces": "Al", "site": ["Al", "4d", 0, 0.5, 0.25], "heat_of_solution_from_its_element_eV": 0.37, "chemical_potential_of_the_replaced_atom_for_that_heat_from_its_element_eV": -0.31, "heat_of_solution_at_saturation_eV": 1.21, "change_of_volume_Å3_per_solute_atom": 6.9, "strongest_binding_with_a_neighbouring_vacancy_that_is_not_rare_at_that_chemical_potential_eV": 0.12, "that_vacancy_is_of": "Ti"}, "structure": {"cell": {"a": 3.824, "c": 8.562}, "sites": [["Ti", "2a", 0, 0, 0], ["Al", "2b", 0, 0, 0.5], ["Al", "4d", 0, 0.5, 0.25]], "relaxed_in": "r²SCAN", "starting_structure": "a calculated one from the Materials Project"}, "ground_state": {"method": "r²SCAN", "program": "dft", "energy_above_hull_meV_per_atom": 9, "magnetic_order": "none"}, "notes_on_the_results": {"notes": ["Its heat of solution on Al2 is 0.37 eV, counted from trigonal Te (space group P3_121). That is for the growth of the host that favours the solute most, with a chemical potential, counted from the element at 0 K, of −0.31 eV for Al, in equilibrium with solid TiAl₂ from the Materials Project. It would be 0.86 eV on Al1 and 2.96 eV on Ti, in the growth that favours each. So those differences aren't site preferences. In a growth in which the host is poorest in Al, the Te prefers the site of Al2 to that of Ti by 3.52 eV. In a growth in which the host is poorest in Ti, the Te prefers the site of Al2 to that of Ti by 2.27 eV. At saturation the heat on Al2 is 1.21 eV, with chemical potentials, counted from the elements at 0 K, of −0.77 eV for Te and −0.25 eV for Al, in equilibrium with solid Al₂Te₃ from the Materials Project and solid Ti₅Te₈ from the Materials Project. The higher that is, the less dissolves.", "Relaxing moves the nearest atoms: 8 Al by 0.14 Å outwards on average; 4 Ti by 0.03 Å inwards on average. By the cell's stress and the host's bulk modulus, each atom of Te would swell the crystal by 6.9 Å³, or 44% of a mean atom's volume. For the fixed cell's strain, 0.01 eV has been taken off its energy there. No moment was put on the solute.", "Its binding energy with a vacancy of Ti at 2.87 Å is 0.12 eV, so they attract. There the Te, which is on Al2, moves 0.05 Å towards the empty site. With other neighbours it is 0.69 eV for Al2 at 2.70 Å and 0.55 eV for Al1 at 2.87 Å. Each is counted from the solute and the vacancy in cells of their own, with every cell corrected for its strain. A lone vacancy takes 1.84 eV on Ti, 2.25 eV on Al1 and 2.51 eV on Al2, in the growth for which the heat of solution is given. A kind that takes over 0.3 eV more than the cheapest is rare, and its binding doesn't count.", "The remaining notes are on the crystal's structure and ground state.", "The crystal lies 9 meV per atom above another structure of this formula, in space group I4/mmm too but with its atoms arranged differently."]}, "run_times": {"this_property": ["Choice of a supercell: 3 s on 16 vCPUs (AMD EPYC).", "r²SCAN single point, 8 runs: from 6 s (4 atoms, 2,304 k-points) to 3.2 min (63 atoms, 144 k-points) on 4 vCPUs, summing to 9.9 min.", "r²SCAN single point, 14 runs: from 24 s (64 atoms, 16 k-points, spin-polarised) to 13 min (63 atoms, 144 k-points, spin-polarised) on 16 vCPUs, summing to 33 min.", "r²SCAN relaxation in a fixed cell, 17 runs (16 k-points): from 13 s (64 atoms, 4 steps) to 70 s (63 atoms, spin-polarised, 3 steps) on 16 vCPUs, summing to 7.8 min.", "r²SCAN relaxation in a fixed cell, 3 runs (16 k-points): from 59 s (64 atoms, 4 steps) to 1.7 min (63 atoms, spin-polarised, 2 steps) on 4 vCPUs (Intel Xeon), summing to 3.8 min.", "Together these used 12 vCPU-hours.", "Its runs, timed or not, include those on the perfect crystal, but not any shared ones behind its elements' energies and its competing phases."]}}